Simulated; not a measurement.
{"formula": "AgAuF4", "space_group": "C2/c", "property": "Mössbauer parameters", "of": {"nucleus": "197Au"}, "method": {"name": "r²SCAN+rVV10", "program": "dft", "known_error": "Those of linear gold(I) were 11 to 38% too small, and those of square-planar gold(III) up to 1.9 mm/s off, most of all where the measured one is near zero."}, "notes": ["Spin–orbit coupling is left out, which can move the gradients at and beside Au. In our tests it moved some heavy elements' by next to nothing, and Bi's in Bi₂Se₃ by over half.", "The remaining notes are on the crystal's structure and ground state.", "r²SCAN+rVV10 puts Cu's and Ag's filled d levels too high, so such a compound's gap is typically 1 to 2 eV too narrow, and can close."], "values": {"sites": {"Au": {"isomer_shift_mm_per_s": null, "quadrupole_splitting_mm_per_s": -2.07, "Vzz_1e21_V_per_m2": -18.8, "asymmetry": 0.48, "Vzz_axis": "at 88° to its shortest bond (to F)"}}}, "structure": {"cell": {"a": 9.419, "b": 4.086, "c": 8.497, "beta": 96.52}, "sites": [["Ag", "4e", 0, 0.2358, 0.25], ["Au", "4c", 0.25, 0.25, 0], ["F", "8f", 0.0511, 0.2679, 0.9119], ["F", "8f", 0.2369, 0.3905, 0.6462]], "relaxed_in": "r²SCAN+rVV10", "starting_structure": "a calculated one from the Open Quantum Materials Database"}, "ground_state": {"method": "r²SCAN+rVV10", "program": "dft", "energy_above_hull_meV_per_atom": 42, "magnetic_order": "none"}, "notes_on_the_results": {"notes": ["The parameters are for atoms at rest. Velocities are for the γ ray of 77.3 keV. The splitting has the sign of eQVzz, for the ground level's tabulated quadrupole moment Q of +547 mb (Stone, IAEA, INDC(NDS)-0833, 2021).", "At Au the isomer shift comes out as −0.52 mm/s.", "By Löwdin's projections in the DFT code, Au's d orbitals hold 8.84 electrons, and dxy + dx²−y² − (dxz + dyz)/2 − dz² is −0.87, with z along the axis of Vzz. These counts move charge from anions to cations, so they compare only between sites with like neighbours, and to about 0.03 electron. A positive imbalance makes Vzz more positive, but uneven p orbitals, which aren't counted, often outweigh it.", "The isomer shift is against a source in Pt, from the density at the nucleus by a straight line that is fitted to the measured shifts of 12 sites. It misses those by nearly a fifth of their range, so the shift isn't given as a value.", "The remaining notes are on the crystal's structure and ground state.", "The crystal lies 42 meV per atom above another structure of this formula, a measured one (COD 4331391) in space group I4/mcm."]}, "run_times": {"this_property": ["r²SCAN+rVV10 single point with electric field gradients (12 atoms, 240 k-points): 11 s on 4 vCPUs (Intel Xeon).", "r²SCAN+rVV10 single point (12 atoms, 240 k-points): 11 s on 16 vCPUs (AMD EPYC).", "Together these used 3.7 vCPU-minutes."]}}